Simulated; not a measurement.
{"material": "amorphous Al₂Mg₂O₅ on 4H-SiC", "family": "amorphous insulators on GaN and silicon carbide", "design": {"channel": "4H-SiC", "host": "Al", "guest": "Mg", "share": 0.5, "nitrogen": 0}, "what": "one periodic stack of amorphous Al₂Mg₂O₅ and 4H-SiC(0001), with two interfaces", "formula": "Al26Mg26C120H24O77Si120", "method": "Quenched from the melt with the learned potential PET-MAD, and partly relaxed in r²SCAN with the channel's inner planes held. The barriers use this stack's line-up, HSE06 edges for the channel, and dielectric-dependent PBE0 edges for the vibrating glass. The channel is two mirrored halves, whose backs are capped with hydrogen and face each other across a gap.", "check_against_measurements": {"summary": "Barriers for holes were compared with 18 photoemission values from three groups, mostly of simple oxides on GaN. A change of insulator within one group's values was 0.63 eV off, against 1.03 eV for predicting no change, but among the metal oxides alone it was hardly better than predicting no change. Barriers for electrons failed the same check (1.6 eV off, no better than no change), and oxynitrides, the interface's own dipole and the other properties are unchecked.", "properties": {"barrier for holes": {"bar": "missed, with an error in a change of 0.63 eV, where 0.5 was allowed and predicting no change gives 1.03", "least_change_taken_as_resolved": "0.65 eV"}}, "failed": {"barrier for electrons": "an error in a change of 1.63 eV, against a bar of 0.50 and 1.60 for predicting no change"}}, "known_limit": "Against 12 measured cases on GaN and SiC, ten of this method's conduction edges were within about 0.8 eV, as often high as low. MgO's was about 3 eV too low, and that of an oxide of Al and Ti 1.5 eV too high. So a change in the barrier for electrons between insulators was no better than predicting none.", "caveats": ["By our own rule, a cell is partly crystallised if its cations' strongest Bragg peak is over half a perfect crystal's. Glassy ones have 0.15 to 0.4 of it, and some lie between.", "The hybrid's gaps of these glasses can miss those of real films by about 2 eV either way. Silica's is 9.9 eV against a measured 8.9 (Afanas'ev and Stesmans, 2000), and MgO's barriers on GaN are 2.3 eV for holes and 0.1 for electrons, against a measured 1.2 and 2.8 (Supardan and colleagues, 2019)."], "against_photoemission": "This very pair wasn't compared. In the check's Al₂O₃ on 4H-SiC, the insulator's conduction edge over the channel's valence edge is 0.82 eV below one group's measured value, and the barrier for holes is 0.71 eV above one group's measured value. In the check's Al₂Hf₂O₇ on 4H-SiC, the insulator's conduction edge over the channel's valence edge is 0.24 eV below one group's measured value, and the barrier for holes is 1.01 eV above one group's measured value. This design may miss by another amount.", "quench_ps": 13.8, "partly_crystallised": false, "strongest_bragg_peak_of_the_cations": 0.33, "barriers_ev": {"electrons": 0.701, "holes": 2.754}, "r2scan_gap_at_one_k_point_ev": 1.14, "largest_force_left_ev_angstrom": 0.037, "structure_from_learned_potential": {"lattice_angstrom": [[9.228, 5.328, 0.0], [-9.228, 5.328, 0.0], [0.0, 0.0, 45.05]], "sites_fractional": [["Si", 0.0034, 0.5053, 0.6082], ["Si", 0.1663, 0.8366, 0.6072], ["Si", 0.0034, 0.0033, 0.6088], ["Si", 0.1679, 0.3408, 0.6083], ["Si", 0.3341, 0.6695, 0.6085], ["Si", 0.3344, 0.1677, 0.61], ["Si", 0.5046, 0.5081, 0.6094], ["Si", 0.6662, 0.834, 0.6101], ["Si", 0.5058, 0.0079, 0.6094], ["Si", 0.6656, 0.3344, 0.6099], ["Si", 0.837, 0.6754, 0.6078], ["Si", 0.8352, 0.1751, 0.6086], ["C", 0.1692, 0.6709, 0.594], ["C", 0.3363, 0.0036, 0.5952], ["C", 0.1695, 0.1722, 0.5954], ["C", 0.3365, 0.5047, 0.5948], ["C", 0.5015, 0.8377, 0.5957], ["C", 0.5, 0.3371, 0.5959], ["C", 0.6686, 0.6711, 0.5942], ["C", 0.8338, 0.0036, 0.5964], ["C", 0.6683, 0.1712, 0.5941], ["C", 0.8335, 0.5034, 0.5959], ["C", 0.0024, 0.8382, 0.5932], ["C", 0.0017, 0.3379, 0.5939], ["Si", 0.1672, 0.6673, 0.5522], ["Si", 0.3341, 0.0008, 0.5528], ["Si", 0.1674, 0.1677, 0.5529], ["Si", 0.334, 0.5007, 0.5526], ["Si", 0.5003, 0.8342, 0.553], ["Si", 0.4998, 0.3339, 0.5532], ["Si", 0.6668, 0.6674, 0.5525], ["Si", 0.8331, 0.0004, 0.5533], ["Si", 0.6668, 0.1674, 0.5525], ["Si", 0.8329, 0.5002, 0.553], ["Si", 0.0002, 0.8341, 0.5519], ["Si", 0.0001, 0.3338, 0.5523], ["C", 0.1667, 0.5, 0.5386], ["C", 0.3333, 0.8333, 0.5386], ["C", 0.1667, 1.0, 0.5386], ["C", 0.3333, 0.3333, 0.5386], ["C", 0.5, 0.6667, 0.5386], ["C", 0.5, 0.1667, 0.5386], ["C", 0.6667, 0.5, 0.5386], ["C", 0.8333, 0.8333, 0.5386], ["C", 0.6667, 1.0, 0.5386], ["C", 0.8333, 0.3333, 0.5386], ["C", 0.0, 0.6667, 0.5386], ["C", 0.0, 0.1667, 0.5386], ["Si", 0.1667, 0.5, 0.4965], ["Si", 0.3333, 0.8333, 0.4965], ["Si", 0.1667, 1.0, 0.4965], ["Si", 0.3333, 0.3333, 0.4965], ["Si", 0.5, 0.6667, 0.4965], ["Si", 0.5, 0.1667, 0.4965], ["Si", 0.6667, 0.5, 0.4965], ["Si", 0.8333, 0.8333, 0.4965], ["Si", 0.6667, 1.0, 0.4965], ["Si", 0.8333, 0.3333, 0.4965], ["Si", 0.0, 0.6667, 0.4965], ["Si", 0.0, 0.1667, 0.4965], ["C", 0.1667, 0.6667, 0.4825], ["C", 0.3333, 0.0, 0.4825], ["C", 0.1667, 0.1667, 0.4825], ["C", 0.3333, 0.5, 0.4825], ["C", 0.5, 0.8333, 0.4825], ["C", 0.5, 0.3333, 0.4825], ["C", 0.6667, 0.6667, 0.4825], ["C", 0.8333, 0.0, 0.4825], ["C", 0.6667, 0.1667, 0.4825], ["C", 0.8333, 0.5, 0.4825], ["C", 0.0, 0.8333, 0.4825], ["C", 0.0, 0.3333, 0.4825], ["Si", 0.1667, 0.6667, 0.4406], ["Si", 0.3333, 0.0, 0.4406], ["Si", 0.1667, 0.1667, 0.4406], ["Si", 0.3333, 0.5, 0.4406], ["Si", 0.5, 0.8333, 0.4406], ["Si", 0.5, 0.3333, 0.4406], ["Si", 0.6667, 0.6667, 0.4406], ["Si", 0.8333, 0.0, 0.4406], ["Si", 0.6667, 0.1667, 0.4406], ["Si", 0.8333, 0.5, 0.4406], ["Si", 0.0, 0.8333, 0.4406], ["Si", 0.0, 0.3333, 0.4406], ["C", 1.0, 0.5, 0.4268], ["C", 0.1667, 0.8333, 0.4268], ["C", 0.0, 0.0, 0.4268], ["C", 0.1667, 0.3333, 0.4268], ["C", 0.3333, 0.6667, 0.4268], ["C", 0.3333, 0.1667, 0.4268], ["C", 0.5, 0.5, 0.4268], ["C", 0.6667, 0.8333, 0.4268], ["C", 0.5, 1.0, 0.4268], ["C", 0.6667, 0.3333, 0.4268], ["C", 0.8333, 0.6667, 0.4268], ["C", 0.8333, 0.1667, 0.4268], ["Si", 1.0, 0.5, 0.3847], ["Si", 0.1667, 0.8333, 0.3847], ["Si", 0.0, 0.0, 0.3847], ["Si", 0.1667, 0.3333, 0.3847], ["Si", 0.3333, 0.6667, 0.3847], ["Si", 0.3333, 0.1667, 0.3847], ["Si", 0.5, 0.5, 0.3847], ["Si", 0.6667, 0.8333, 0.3847], ["Si", 0.5, 1.0, 0.3847], ["Si", 0.6667, 0.3333, 0.3847], ["Si", 0.8333, 0.6667, 0.3847], ["Si", 0.8333, 0.1667, 0.3847], ["C", 0.1667, 0.6667, 0.3707], ["C", 0.3333, 0.0, 0.3707], ["C", 0.1667, 0.1667, 0.3707], ["C", 0.3333, 0.5, 0.3707], ["C", 0.5, 0.8333, 0.3707], ["C", 0.5, 0.3333, 0.3707], ["C", 0.6667, 0.6667, 0.3707], ["C", 0.8333, 0.0, 0.3707], ["C", 0.6667, 0.1667, 0.3707], ["C", 0.8333, 0.5, 0.3707], ["C", 0.0, 0.8333, 0.3707], ["C", 0.0, 0.3333, 0.3707], ["H", 0.1667, 0.6667, 0.347], ["H", 0.3333, 0.0, 0.347], ["H", 0.1667, 0.1667, 0.347], ["H", 0.3333, 0.5, 0.347], ["H", 0.5, 0.8333, 0.347], ["H", 0.5, 0.3333, 0.347], ["H", 0.6667, 0.6667, 0.347], ["H", 0.8333, 0.0, 0.347], ["H", 0.6667, 0.1667, 0.347], ["H", 0.8333, 0.5, 0.347], ["H", 0.0, 0.8333, 0.347], ["H", 0.0, 0.3333, 0.347], ["Si", 0.0, 0.499, 0.9969], ["Si", 0.1721, 0.8335, 0.0008], ["Si", 0.0016, 0.0025, 0.0004], ["Si", 0.1669, 0.3325, 0.9975], ["Si", 0.3371, 0.6686, 0.9994], ["Si", 0.3334, 0.1689, 0.9998], ["Si", 0.4973, 0.5014, 0.0012], ["Si", 0.6692, 0.836, 0.0001], ["Si", 0.5031, 0.0033, 0.0006], ["Si", 0.6598, 0.3344, 0.9987], ["Si", 0.8332, 0.6665, 0.0078], ["Si", 0.8342, 0.168, 0.9992], ["C", 0.1675, 0.6653, 0.013], ["C", 0.3353, 0.0021, 0.0143], ["C", 0.167, 0.167, 0.014], ["C", 0.3313, 0.5012, 0.0137], ["C", 0.5024, 0.8354, 0.014], ["C", 0.498, 0.3349, 0.0143], ["C", 0.6673, 0.6688, 0.0147], ["C", 0.8347, 0.0015, 0.0139], ["C", 0.668, 0.1711, 0.0132], ["C", 0.8318, 0.4983, 0.0129], ["C", 0.0028, 0.8339, 0.0136], ["C", 0.0004, 0.3341, 0.0126], ["Si", 0.1672, 0.6658, 0.0554], ["Si", 0.334, 0.0006, 0.0561], ["Si", 0.1668, 0.1675, 0.0557], ["Si", 0.3319, 0.4997, 0.0556], ["Si", 0.5002, 0.8338, 0.0559], ["Si", 0.4991, 0.3329, 0.056], ["Si", 0.6662, 0.667, 0.057], ["Si", 0.8337, 0.0012, 0.0558], ["Si", 0.6668, 0.1674, 0.0555], ["Si", 0.833, 0.4986, 0.0562], ["Si", 0.0012, 0.8341, 0.0567], ["Si", 0.0006, 0.3336, 0.0549], ["C", 0.1667, 0.5, 0.0697], ["C", 0.3333, 0.8333, 0.0697], ["C", 0.1667, 1.0, 0.0697], ["C", 0.3333, 0.3333, 0.0697], ["C", 0.5, 0.6667, 0.0697], ["C", 0.5, 0.1667, 0.0697], ["C", 0.6667, 0.5, 0.0697], ["C", 0.8333, 0.8333, 0.0697], ["C", 0.6667, 1.0, 0.0697], ["C", 0.8333, 0.3333, 0.0697], ["C", 0.0, 0.6667, 0.0697], ["C", 0.0, 0.1667, 0.0697], ["Si", 0.1667, 0.5, 0.1118], ["Si", 0.3333, 0.8333, 0.1118], ["Si", 0.1667, 1.0, 0.1118], ["Si", 0.3333, 0.3333, 0.1118], ["Si", 0.5, 0.6667, 0.1118], ["Si", 0.5, 0.1667, 0.1118], ["Si", 0.6667, 0.5, 0.1118], ["Si", 0.8333, 0.8333, 0.1118], ["Si", 0.6667, 1.0, 0.1118], ["Si", 0.8333, 0.3333, 0.1118], ["Si", 0.0, 0.6667, 0.1118], ["Si", 0.0, 0.1667, 0.1118], ["C", 0.1667, 0.6667, 0.1258], ["C", 0.3333, 0.0, 0.1258], ["C", 0.1667, 0.1667, 0.1258], ["C", 0.3333, 0.5, 0.1258], ["C", 0.5, 0.8333, 0.1258], ["C", 0.5, 0.3333, 0.1258], ["C", 0.6667, 0.6667, 0.1258], ["C", 0.8333, 0.0, 0.1258], ["C", 0.6667, 0.1667, 0.1258], ["C", 0.8333, 0.5, 0.1258], ["C", 0.0, 0.8333, 0.1258], ["C", 0.0, 0.3333, 0.1258], ["Si", 0.1667, 0.6667, 0.1677], ["Si", 0.3333, 0.0, 0.1677], ["Si", 0.1667, 0.1667, 0.1677], ["Si", 0.3333, 0.5, 0.1677], ["Si", 0.5, 0.8333, 0.1677], ["Si", 0.5, 0.3333, 0.1677], ["Si", 0.6667, 0.6667, 0.1677], ["Si", 0.8333, 0.0, 0.1677], ["Si", 0.6667, 0.1667, 0.1677], ["Si", 0.8333, 0.5, 0.1677], ["Si", 0.0, 0.8333, 0.1677], ["Si", 0.0, 0.3333, 0.1677], ["C", 1.0, 0.5, 0.1815], ["C", 0.1667, 0.8333, 0.1815], ["C", 0.0, 0.0, 0.1815], ["C", 0.1667, 0.3333, 0.1815], ["C", 0.3333, 0.6667, 0.1815], ["C", 0.3333, 0.1667, 0.1815], ["C", 0.5, 0.5, 0.1815], ["C", 0.6667, 0.8333, 0.1815], ["C", 0.5, 1.0, 0.1815], ["C", 0.6667, 0.3333, 0.1815], ["C", 0.8333, 0.6667, 0.1815], ["C", 0.8333, 0.1667, 0.1815], ["Si", 1.0, 0.5, 0.2236], ["Si", 0.1667, 0.8333, 0.2236], ["Si", 0.0, 0.0, 0.2236], ["Si", 0.1667, 0.3333, 0.2236], ["Si", 0.3333, 0.6667, 0.2236], ["Si", 0.3333, 0.1667, 0.2236], ["Si", 0.5, 0.5, 0.2236], ["Si", 0.6667, 0.8333, 0.2236], ["Si", 0.5, 1.0, 0.2236], ["Si", 0.6667, 0.3333, 0.2236], ["Si", 0.8333, 0.6667, 0.2236], ["Si", 0.8333, 0.1667, 0.2236], ["C", 0.1667, 0.6667, 0.2376], ["C", 0.3333, 0.0, 0.2376], ["C", 0.1667, 0.1667, 0.2376], ["C", 0.3333, 0.5, 0.2376], ["C", 0.5, 0.8333, 0.2376], ["C", 0.5, 0.3333, 0.2376], ["C", 0.6667, 0.6667, 0.2376], ["C", 0.8333, 0.0, 0.2376], ["C", 0.6667, 0.1667, 0.2376], ["C", 0.8333, 0.5, 0.2376], ["C", 0.0, 0.8333, 0.2376], ["C", 0.0, 0.3333, 0.2376], ["H", 0.1667, 0.6667, 0.2613], ["H", 0.3333, 0.0, 0.2613], ["H", 0.1667, 0.1667, 0.2613], ["H", 0.3333, 0.5, 0.2613], ["H", 0.5, 0.8333, 0.2613], ["H", 0.5, 0.3333, 0.2613], ["H", 0.6667, 0.6667, 0.2613], ["H", 0.8333, 0.0, 0.2613], ["H", 0.6667, 0.1667, 0.2613], ["H", 0.8333, 0.5, 0.2613], ["H", 0.0, 0.8333, 0.2613], ["H", 0.0, 0.3333, 0.2613], ["O", 0.0222, 0.5131, 0.6442], ["Mg", 0.1384, 0.2675, 0.9221], ["O", 0.3324, 0.1557, 0.6469], ["Al", 0.2623, 0.8441, 0.7611], ["O", 0.69, 0.0735, 0.8642], ["O", 0.6941, 0.5407, 0.69], ["O", 0.1646, 0.2826, 0.7937], ["O", 0.4786, 0.4218, 0.8014], ["Mg", 0.6734, 0.1837, 0.9436], ["O", 0.8476, 0.7599, 0.8785], ["O", 0.3113, 0.2636, 0.8998], ["O", 0.7383, 0.4676, 0.787], ["Al", 0.1757, 0.816, 0.8925], ["O", 0.6115, 0.8072, 0.8994], ["Mg", 0.9985, 0.2208, 0.7602], ["Mg", 0.472, 0.5718, 0.8284], ["O", 0.0194, 0.0001, 0.6446], ["Mg", 0.501, 0.8465, 0.6707], ["O", 0.4848, 0.1633, 0.6951], ["O", 0.5774, 0.5053, 0.8578], ["O", 0.2707, 0.0747, 0.8173], ["O", 0.4358, 0.548, 0.7564], ["O", 0.3287, 0.6632, 0.6456], ["O", 0.32, 0.4862, 0.8625], ["O", 0.5432, 0.5421, 0.9104], ["Mg", 0.5906, 0.0246, 0.7332], ["O", 0.1301, 0.9534, 0.9038], ["Al", 0.3219, 0.5183, 0.6727], ["O", 0.9871, 0.4992, 0.9619], ["Mg", 0.1053, 0.5361, 0.7292], ["O", 0.6431, 0.7673, 0.8448], ["Al", 0.4486, 0.6996, 0.7358], ["O", 0.6408, 0.3292, 0.9626], ["O", 0.3343, 0.1704, 0.9633], ["O", 0.1549, 0.5182, 0.6882], ["O", 0.0941, 0.8419, 0.7612], ["O", 0.5225, 0.0231, 0.6463], ["Al", 0.7722, 0.887, 0.764], ["Al", 0.6741, 0.2341, 0.8698], ["O", 0.2597, 0.8259, 0.8021], ["Al", 0.424, 0.4292, 0.8825], ["O", 0.1642, 0.3536, 0.645], ["O", 0.8402, 0.8501, 0.6891], ["Al", 0.8462, 0.5226, 0.6988], ["Mg", 0.836, 0.9916, 0.9442], ["Mg", 0.5245, 0.6764, 0.9387], ["O", 0.8366, 0.2035, 0.6447], ["Mg", 0.621, 0.3974, 0.8264], ["O", 0.4047, 0.0042, 0.7484], ["Al", 0.9759, 0.9431, 0.8864], ["Mg", 0.514, 0.3588, 0.6727], ["O", 0.1618, 0.3998, 0.7448], ["Al", 0.8501, 0.0215, 0.6984], ["O", 0.5348, 0.3816, 0.7407], ["Al", 0.7915, 0.3707, 0.7617], ["O", 0.1089, 0.567, 0.842], ["O", 0.9464, 0.0686, 0.9074], ["Mg", 0.265, 0.104, 0.866], ["Al", 0.6579, 0.6796, 0.8808], ["O", 0.5008, 0.0008, 0.9634], ["O", 0.9078, 0.3241, 0.7808], ["Mg", 0.1705, 0.0025, 0.945], ["O", 0.1713, 0.3266, 0.9623], ["Al", 0.1391, 0.8858, 0.8185], ["Mg", 0.9668, 0.4707, 0.92], ["Al", 0.1372, 0.4396, 0.8639], ["O", 0.6746, 0.83, 0.9641], ["Al", 0.3464, 0.8438, 0.9478], ["O", 0.7619, 0.2744, 0.9053], ["O", 0.9958, 0.1943, 0.6893], ["Mg", 0.3391, 0.3669, 0.7291], ["Al", 0.0002, 0.8461, 0.669], ["O", 0.0291, 0.6427, 0.8957], ["Al", 0.6951, 0.6864, 0.6681], ["O", 0.0705, 0.3812, 0.9002], ["O", 0.3313, 0.3649, 0.6874], ["O", 0.1923, 0.846, 0.9643], ["O", 0.0074, 0.6856, 0.6881], ["Mg", 0.0188, 0.1449, 0.8211], ["Al", 0.9941, 0.3481, 0.6693], ["O", 0.8437, 0.7047, 0.6438], ["O", 0.957, 0.743, 0.8191], ["Mg", 0.9055, 0.6725, 0.7733], ["O", 0.6516, 0.2176, 0.7466], ["Al", 0.277, 0.7009, 0.8256], ["O", 0.9059, 0.5241, 0.7384], ["O", 0.6494, 0.3153, 0.646], ["O", 0.6503, 0.8138, 0.6466], ["O", 0.4606, 0.6686, 0.6973], ["O", 0.6835, 0.0333, 0.6941], ["Mg", 0.3113, 0.224, 0.7887], ["Al", 0.6829, 0.1876, 0.6695], ["Mg", 0.1077, 0.9938, 0.7333], ["O", 0.2086, 0.8834, 0.8556], ["O", 0.8196, 0.151, 0.9629], ["O", 0.4267, 0.8312, 0.8464], ["O", 0.6034, 0.8599, 0.7497], ["Al", 0.4718, 0.1915, 0.7355], ["O", 0.9073, 0.0207, 0.7384], ["Al", 0.2648, 0.4637, 0.7777], ["O", 0.7875, 0.3963, 0.8481], ["Mg", 0.9306, 0.3854, 0.8213], ["Mg", 0.8417, 0.8414, 0.828], ["O", 0.3572, 0.694, 0.9624], ["Mg", 0.4088, 0.0004, 0.8342], ["Mg", 0.4779, 0.3549, 0.9418], ["O", 0.5023, 0.5148, 0.9659], ["O", 0.1563, 0.9938, 0.6911], ["O", 0.9974, 0.2798, 0.8466], ["O", 0.3187, 0.846, 0.6854], ["Al", 0.5889, 0.8806, 0.8651], ["O", 0.0307, 0.0163, 0.8507], ["O", 0.8631, 0.9831, 0.7972], ["Mg", 0.1618, 0.1802, 0.6695], ["O", 0.4994, 0.1868, 0.8567], ["O", 0.001, 0.9915, 0.9643], ["Al", 0.5923, 0.5125, 0.7686], ["O", 0.2844, 0.7008, 0.7469], ["Mg", 0.9293, 0.619, 0.8578], ["Al", 0.1607, 0.6834, 0.6686], ["Mg", 0.8888, 0.1903, 0.8843], ["O", 0.1536, 0.8295, 0.6438], ["O", 0.3246, 0.592, 0.8059], ["O", 0.2836, 0.1719, 0.7464], ["O", 0.7372, 0.7053, 0.7695], ["O", 0.8376, 0.352, 0.689], ["O", 0.3346, 0.8609, 0.9109], ["Al", 0.3272, 0.014, 0.6753], ["O", 0.5161, 0.5262, 0.6463]]}, "structure_after_r2scan": {"lattice_angstrom": [[9.228, 5.328, 0.0], [-9.228, 5.328, 0.0], [0.0, 0.0, 45.05]], "sites_fractional": [["Si", 0.001, 0.5012, 0.6079], ["Si", 0.1637, 0.8322, 0.607], ["Si", 0.0009, 0.9988, 0.6085], ["Si", 0.1651, 0.336, 0.608], ["Si", 0.3314, 0.6648, 0.6083], ["Si", 0.3317, 0.1629, 0.6098], ["Si", 0.5022, 0.5034, 0.609], ["Si", 0.6638, 0.8294, 0.6098], ["Si", 0.5038, 0.0033, 0.6089], ["Si", 0.6631, 0.3298, 0.6096], ["Si", 0.8346, 0.671, 0.6073], ["Si", 0.8328, 0.1709, 0.6081], ["C", 0.167, 0.6673, 0.5939], ["C", 0.334, 0.9993, 0.5951], ["C", 0.1672, 0.1683, 0.5953], ["C", 0.3342, 0.5005, 0.5947], ["C", 0.4992, 0.8334, 0.5955], ["C", 0.4978, 0.333, 0.5958], ["C", 0.6666, 0.6671, 0.5939], ["C", 0.8318, 0.0, 0.5963], ["C", 0.6664, 0.1675, 0.5938], ["C", 0.8315, 0.4997, 0.5957], ["C", 0.0004, 0.8344, 0.593], ["C", 0.9996, 0.3343, 0.5937], ["Si", 0.1669, 0.6668, 0.5523], ["Si", 0.3337, 1.0, 0.5528], ["Si", 0.167, 0.1671, 0.5529], ["Si", 0.3337, 0.5, 0.5526], ["Si", 0.4999, 0.8334, 0.553], ["Si", 0.4994, 0.3332, 0.5532], ["Si", 0.6664, 0.6667, 0.5524], ["Si", 0.8327, 0.9997, 0.5533], ["Si", 0.6665, 0.1668, 0.5524], ["Si", 0.8326, 0.4995, 0.553], ["Si", 1.0, 0.8335, 0.5519], ["Si", 0.9998, 0.3333, 0.5523], ["C", 0.1667, 0.5, 0.5386], ["C", 0.3333, 0.8333, 0.5386], ["C", 0.1667, 1.0, 0.5386], ["C", 0.3333, 0.3333, 0.5386], ["C", 0.5, 0.6667, 0.5386], ["C", 0.5, 0.1667, 0.5386], ["C", 0.6667, 0.5, 0.5386], ["C", 0.8333, 0.8333, 0.5386], ["C", 0.6667, 1.0, 0.5386], ["C", 0.8333, 0.3333, 0.5386], ["C", 0.0, 0.6667, 0.5386], ["C", 0.0, 0.1667, 0.5386], ["Si", 0.1667, 0.5, 0.4965], ["Si", 0.3333, 0.8333, 0.4965], ["Si", 0.1667, 1.0, 0.4965], ["Si", 0.3333, 0.3333, 0.4965], ["Si", 0.5, 0.6667, 0.4965], ["Si", 0.5, 0.1667, 0.4965], ["Si", 0.6667, 0.5, 0.4965], ["Si", 0.8333, 0.8333, 0.4965], ["Si", 0.6667, 1.0, 0.4965], ["Si", 0.8333, 0.3333, 0.4965], ["Si", 0.0, 0.6667, 0.4965], ["Si", 0.0, 0.1667, 0.4965], ["C", 0.1667, 0.6667, 0.4825], ["C", 0.3333, 0.0, 0.4825], ["C", 0.1667, 0.1667, 0.4825], ["C", 0.3333, 0.5, 0.4825], ["C", 0.5, 0.8333, 0.4825], ["C", 0.5, 0.3333, 0.4825], ["C", 0.6667, 0.6667, 0.4825], ["C", 0.8333, 0.0, 0.4825], ["C", 0.6667, 0.1667, 0.4825], ["C", 0.8333, 0.5, 0.4825], ["C", 0.0, 0.8333, 0.4825], ["C", 0.0, 0.3333, 0.4825], ["Si", 0.1667, 0.6667, 0.4406], ["Si", 0.3333, 0.0, 0.4406], ["Si", 0.1667, 0.1667, 0.4406], ["Si", 0.3333, 0.5, 0.4406], ["Si", 0.5, 0.8333, 0.4406], ["Si", 0.5, 0.3333, 0.4406], ["Si", 0.6667, 0.6667, 0.4406], ["Si", 0.8333, 0.0, 0.4406], ["Si", 0.6667, 0.1667, 0.4406], ["Si", 0.8333, 0.5, 0.4406], ["Si", 0.0, 0.8333, 0.4406], ["Si", 0.0, 0.3333, 0.4406], ["C", 1.0, 0.5, 0.4268], ["C", 0.1667, 0.8333, 0.4268], ["C", 0.0, 0.0, 0.4268], ["C", 0.1667, 0.3333, 0.4268], ["C", 0.3333, 0.6667, 0.4268], ["C", 0.3333, 0.1667, 0.4268], ["C", 0.5, 0.5, 0.4268], ["C", 0.6667, 0.8333, 0.4268], ["C", 0.5, 1.0, 0.4268], ["C", 0.6667, 0.3333, 0.4268], ["C", 0.8333, 0.6667, 0.4268], ["C", 0.8333, 0.1667, 0.4268], ["Si", 1.0, 0.5, 0.3847], ["Si", 0.1667, 0.8333, 0.3847], ["Si", 0.0, 0.0, 0.3847], ["Si", 0.1667, 0.3333, 0.3847], ["Si", 0.3333, 0.6667, 0.3847], ["Si", 0.3333, 0.1667, 0.3847], ["Si", 0.5, 0.5, 0.3847], ["Si", 0.6667, 0.8333, 0.3847], ["Si", 0.5, 1.0, 0.3847], ["Si", 0.6667, 0.3333, 0.3847], ["Si", 0.8333, 0.6667, 0.3847], ["Si", 0.8333, 0.1667, 0.3847], ["C", 0.1667, 0.6667, 0.3707], ["C", 0.3333, 0.0, 0.3707], ["C", 0.1667, 0.1667, 0.3707], ["C", 0.3333, 0.5, 0.3707], ["C", 0.5, 0.8333, 0.3707], ["C", 0.5, 0.3333, 0.3707], ["C", 0.6667, 0.6667, 0.3707], ["C", 0.8333, 0.0, 0.3707], ["C", 0.6667, 0.1667, 0.3707], ["C", 0.8333, 0.5, 0.3707], ["C", 0.0, 0.8333, 0.3707], ["C", 0.0, 0.3333, 0.3707], ["H", 0.1667, 0.6667, 0.347], ["H", 0.3333, 0.0, 0.347], ["H", 0.1667, 0.1667, 0.347], ["H", 0.3333, 0.5, 0.347], ["H", 0.5, 0.8333, 0.347], ["H", 0.5, 0.3333, 0.347], ["H", 0.6667, 0.6667, 0.347], ["H", 0.8333, 0.0, 0.347], ["H", 0.6667, 0.1667, 0.347], ["H", 0.8333, 0.5, 0.347], ["H", 0.0, 0.8333, 0.347], ["H", 0.0, 0.3333, 0.347], ["Si", 0.9993, 0.4971, 0.9967], ["Si", 0.171, 0.8315, 0.0006], ["Si", 0.003, 0.001, 0.0002], ["Si", 0.1663, 0.3304, 0.9969], ["Si", 0.3356, 0.666, 0.9991], ["Si", 0.3331, 0.1668, 0.9991], ["Si", 0.4986, 0.5001, 0.0014], ["Si", 0.6671, 0.8319, 0.9999], ["Si", 0.501, 0.9996, 0.0001], ["Si", 0.6611, 0.3322, 0.9987], ["Si", 0.8328, 0.6649, 0.0077], ["Si", 0.8337, 0.1662, 0.9989], ["C", 0.1666, 0.6634, 0.0129], ["C", 0.3347, 0.0006, 0.014], ["C", 0.1676, 0.1661, 0.0137], ["C", 0.3311, 0.4991, 0.0134], ["C", 0.5012, 0.8329, 0.0139], ["C", 0.4984, 0.3327, 0.0141], ["C", 0.6672, 0.6671, 0.0151], ["C", 0.8344, 0.9992, 0.0134], ["C", 0.667, 0.1678, 0.013], ["C", 0.8319, 0.497, 0.0129], ["C", 0.0025, 0.8323, 0.0136], ["C", 0.0002, 0.3324, 0.0124], ["Si", 0.167, 0.6653, 0.0552], ["Si", 0.334, 0.0004, 0.0558], ["Si", 0.1669, 0.1673, 0.0554], ["Si", 0.3316, 0.4992, 0.0553], ["Si", 0.5001, 0.8335, 0.0557], ["Si", 0.4989, 0.3323, 0.0558], ["Si", 0.6663, 0.6668, 0.057], ["Si", 0.8337, 0.0007, 0.0555], ["Si", 0.6664, 0.1668, 0.0554], ["Si", 0.8329, 0.4985, 0.0561], ["Si", 0.0011, 0.8337, 0.0566], ["Si", 0.0007, 0.3333, 0.0547], ["C", 0.1667, 0.5, 0.0697], ["C", 0.3333, 0.8333, 0.0697], ["C", 0.1667, 1.0, 0.0697], ["C", 0.3333, 0.3333, 0.0697], ["C", 0.5, 0.6667, 0.0697], ["C", 0.5, 0.1667, 0.0697], ["C", 0.6667, 0.5, 0.0697], ["C", 0.8333, 0.8333, 0.0697], ["C", 0.6667, 1.0, 0.0697], ["C", 0.8333, 0.3333, 0.0697], ["C", 0.0, 0.6667, 0.0697], ["C", 0.0, 0.1667, 0.0697], ["Si", 0.1667, 0.5, 0.1118], ["Si", 0.3333, 0.8333, 0.1118], ["Si", 0.1667, 1.0, 0.1118], ["Si", 0.3333, 0.3333, 0.1118], ["Si", 0.5, 0.6667, 0.1118], ["Si", 0.5, 0.1667, 0.1118], ["Si", 0.6667, 0.5, 0.1118], ["Si", 0.8333, 0.8333, 0.1118], ["Si", 0.6667, 1.0, 0.1118], ["Si", 0.8333, 0.3333, 0.1118], ["Si", 0.0, 0.6667, 0.1118], ["Si", 0.0, 0.1667, 0.1118], ["C", 0.1667, 0.6667, 0.1258], ["C", 0.3333, 0.0, 0.1258], ["C", 0.1667, 0.1667, 0.1258], ["C", 0.3333, 0.5, 0.1258], ["C", 0.5, 0.8333, 0.1258], ["C", 0.5, 0.3333, 0.1258], ["C", 0.6667, 0.6667, 0.1258], ["C", 0.8333, 0.0, 0.1258], ["C", 0.6667, 0.1667, 0.1258], ["C", 0.8333, 0.5, 0.1258], ["C", 0.0, 0.8333, 0.1258], ["C", 0.0, 0.3333, 0.1258], ["Si", 0.1667, 0.6667, 0.1677], ["Si", 0.3333, 0.0, 0.1677], ["Si", 0.1667, 0.1667, 0.1677], ["Si", 0.3333, 0.5, 0.1677], ["Si", 0.5, 0.8333, 0.1677], ["Si", 0.5, 0.3333, 0.1677], ["Si", 0.6667, 0.6667, 0.1677], ["Si", 0.8333, 0.0, 0.1677], ["Si", 0.6667, 0.1667, 0.1677], ["Si", 0.8333, 0.5, 0.1677], ["Si", 0.0, 0.8333, 0.1677], ["Si", 0.0, 0.3333, 0.1677], ["C", 1.0, 0.5, 0.1815], ["C", 0.1667, 0.8333, 0.1815], ["C", 0.0, 0.0, 0.1815], ["C", 0.1667, 0.3333, 0.1815], ["C", 0.3333, 0.6667, 0.1815], ["C", 0.3333, 0.1667, 0.1815], ["C", 0.5, 0.5, 0.1815], ["C", 0.6667, 0.8333, 0.1815], ["C", 0.5, 1.0, 0.1815], ["C", 0.6667, 0.3333, 0.1815], ["C", 0.8333, 0.6667, 0.1815], ["C", 0.8333, 0.1667, 0.1815], ["Si", 1.0, 0.5, 0.2236], ["Si", 0.1667, 0.8333, 0.2236], ["Si", 0.0, 0.0, 0.2236], ["Si", 0.1667, 0.3333, 0.2236], ["Si", 0.3333, 0.6667, 0.2236], ["Si", 0.3333, 0.1667, 0.2236], ["Si", 0.5, 0.5, 0.2236], ["Si", 0.6667, 0.8333, 0.2236], ["Si", 0.5, 1.0, 0.2236], ["Si", 0.6667, 0.3333, 0.2236], ["Si", 0.8333, 0.6667, 0.2236], ["Si", 0.8333, 0.1667, 0.2236], ["C", 0.1667, 0.6667, 0.2376], ["C", 0.3333, 0.0, 0.2376], ["C", 0.1667, 0.1667, 0.2376], ["C", 0.3333, 0.5, 0.2376], ["C", 0.5, 0.8333, 0.2376], ["C", 0.5, 0.3333, 0.2376], ["C", 0.6667, 0.6667, 0.2376], ["C", 0.8333, 0.0, 0.2376], ["C", 0.6667, 0.1667, 0.2376], ["C", 0.8333, 0.5, 0.2376], ["C", 0.0, 0.8333, 0.2376], ["C", 0.0, 0.3333, 0.2376], ["H", 0.1667, 0.6667, 0.2613], ["H", 0.3333, 0.0, 0.2613], ["H", 0.1667, 0.1667, 0.2613], ["H", 0.3333, 0.5, 0.2613], ["H", 0.5, 0.8333, 0.2613], ["H", 0.5, 0.3333, 0.2613], ["H", 0.6667, 0.6667, 0.2613], ["H", 0.8333, 0.0, 0.2613], ["H", 0.6667, 0.1667, 0.2613], ["H", 0.8333, 0.5, 0.2613], ["H", 0.0, 0.8333, 0.2613], ["H", 0.0, 0.3333, 0.2613], ["O", 0.0194, 0.5065, 0.6439], ["Mg", 0.1223, 0.2452, 0.9221], ["O", 0.3268, 0.147, 0.6466], ["Al", 0.2566, 0.8245, 0.7613], ["O", 0.6762, 0.0444, 0.8642], ["O", 0.6895, 0.5318, 0.6892], ["O", 0.1471, 0.2581, 0.7933], ["O", 0.4618, 0.3961, 0.8001], ["Mg", 0.6662, 0.1722, 0.9432], ["O", 0.8221, 0.7213, 0.8801], ["O", 0.2702, 0.2216, 0.8954], ["O", 0.7214, 0.4439, 0.786], ["Al", 0.1588, 0.7931, 0.8918], ["O", 0.5868, 0.7692, 0.8987], ["Mg", 0.987, 0.2007, 0.76], ["Mg", 0.4545, 0.5425, 0.828], ["O", 0.0161, 0.9926, 0.6442], ["Mg", 0.4956, 0.8364, 0.6701], ["O", 0.4773, 0.1504, 0.6943], ["O", 0.5528, 0.471, 0.8575], ["O", 0.2328, 0.0447, 0.8171], ["O", 0.4237, 0.5274, 0.7556], ["O", 0.3233, 0.6548, 0.6453], ["O", 0.301, 0.4597, 0.8618], ["O", 0.5128, 0.5009, 0.9102], ["Mg", 0.5792, 0.0052, 0.7323], ["O", 0.1013, 0.9201, 0.9036], ["Al", 0.3159, 0.5076, 0.6723], ["O", 0.9848, 0.4948, 0.9617], ["Mg", 0.094, 0.5136, 0.7292], ["O", 0.6249, 0.7368, 0.8444], ["Al", 0.4379, 0.6798, 0.7355], ["O", 0.6448, 0.3248, 0.9625], ["O", 0.3348, 0.168, 0.9625], ["O", 0.1486, 0.5065, 0.688], ["O", 0.0876, 0.8271, 0.7653], ["O", 0.5204, 0.0154, 0.6457], ["Al", 0.7595, 0.8652, 0.7632], ["Al", 0.6621, 0.2083, 0.868], ["O", 0.2559, 0.805, 0.8019], ["Al", 0.3961, 0.3906, 0.8814], ["O", 0.159, 0.3457, 0.6447], ["O", 0.8351, 0.8402, 0.6883], ["Al", 0.8398, 0.5124, 0.6985], ["Mg", 0.8338, 0.9852, 0.9465], ["Mg", 0.5156, 0.6613, 0.9381], ["O", 0.8331, 0.1976, 0.6442], ["Mg", 0.602, 0.365, 0.8261], ["O", 0.3916, 0.984, 0.7471], ["Al", 0.9419, 0.9061, 0.8881], ["Mg", 0.509, 0.3498, 0.6726], ["O", 0.1513, 0.3781, 0.7442], ["Al", 0.8437, 0.0099, 0.6982], ["O", 0.5258, 0.3638, 0.7388], ["Al", 0.7787, 0.3515, 0.7608], ["O", 0.0942, 0.5413, 0.8408], ["O", 0.9229, 0.0402, 0.9083], ["Mg", 0.2071, 0.0595, 0.8634], ["Al", 0.6326, 0.6417, 0.8802], ["O", 0.4959, 0.9935, 0.9629], ["O", 0.8965, 0.3061, 0.7795], ["Mg", 0.1714, 0.9974, 0.9429], ["O", 0.1688, 0.3223, 0.9616], ["Al", 0.1204, 0.8534, 0.8135], ["Mg", 0.956, 0.4498, 0.9201], ["Al", 0.1188, 0.4135, 0.8635], ["O", 0.6691, 0.8211, 0.9638], ["Al", 0.3404, 0.8365, 0.9472], ["O", 0.7449, 0.2512, 0.9041], ["O", 0.9886, 0.1829, 0.6888], ["Mg", 0.3286, 0.3472, 0.7284], ["Al", 0.9946, 0.8366, 0.6685], ["O", 0.0196, 0.6162, 0.8946], ["Al", 0.6902, 0.6772, 0.6675], ["O", 0.0517, 0.3539, 0.8998], ["O", 0.3254, 0.3541, 0.6869], ["O", 0.19, 0.8429, 0.9641], ["O", 0.0009, 0.6756, 0.6878], ["Mg", 0.9999, 0.1166, 0.8208], ["Al", 0.9885, 0.3383, 0.6688], ["O", 0.8396, 0.6979, 0.6433], ["O", 0.9379, 0.7145, 0.8183], ["Mg", 0.8887, 0.6481, 0.7733], ["O", 0.6403, 0.1973, 0.7459], ["Al", 0.2648, 0.6751, 0.8258], ["O", 0.896, 0.5087, 0.7381], ["O", 0.6437, 0.3065, 0.6456], ["O", 0.6454, 0.8053, 0.6461], ["O", 0.4535, 0.6565, 0.6968], ["O", 0.6777, 0.0218, 0.6934], ["Mg", 0.2931, 0.1983, 0.7889], ["Al", 0.677, 0.1778, 0.6688], ["Mg", 0.1007, 0.9744, 0.7337], ["O", 0.183, 0.8546, 0.8544], ["O", 0.8175, 0.1479, 0.9627], ["O", 0.4084, 0.8036, 0.8476], ["O", 0.5917, 0.8409, 0.7491], ["Al", 0.4621, 0.1736, 0.7348], ["O", 0.8958, 0.0024, 0.738], ["Al", 0.2531, 0.4395, 0.7774], ["O", 0.7764, 0.373, 0.847], ["Mg", 0.9185, 0.3626, 0.8203], ["Mg", 0.8242, 0.8155, 0.8278], ["O", 0.3521, 0.6879, 0.9621], ["Mg", 0.3851, 0.9709, 0.8357], ["Mg", 0.4886, 0.3552, 0.9433], ["O", 0.5089, 0.5143, 0.9662], ["O", 0.1494, 0.982, 0.6911], ["O", 0.9805, 0.2543, 0.8459], ["O", 0.3139, 0.8362, 0.6848], ["Al", 0.572, 0.8511, 0.8651], ["O", 0.9903, 0.9837, 0.8525], ["O", 0.8483, 0.9566, 0.7965], ["Mg", 0.1559, 0.1704, 0.6692], ["O", 0.4958, 0.1664, 0.8516], ["O", 0.0053, 0.991, 0.964], ["Al", 0.5787, 0.4897, 0.7677], ["O", 0.2727, 0.6806, 0.7463], ["Mg", 0.9174, 0.5931, 0.8571], ["Al", 0.1554, 0.6734, 0.6686], ["Mg", 0.8732, 0.1624, 0.8838], ["O", 0.1489, 0.8224, 0.6437], ["O", 0.3132, 0.5697, 0.8051], ["O", 0.2744, 0.1537, 0.7462], ["O", 0.7237, 0.6827, 0.7676], ["O", 0.8316, 0.3425, 0.6884], ["O", 0.3214, 0.8523, 0.9105], ["Al", 0.3198, 0.0027, 0.6748], ["O", 0.5126, 0.5187, 0.6458]]}, "definitions": "The barrier for holes is the channel's valence edge less the insulator's, and that for electrons is the insulator's conduction edge less the channel's. By our own rule, the glass's valence edge passes over one filled level for every 20 anions, which in oxides usually puts it 0.2 to 0.7 eV under the highest, and with nitrogen can put it further. Its conduction edge passes over up to as many empty levels that are spread over fewer than ten atoms.", "run_times": ["r²SCAN and HSE06 on the channel's crystal (8 atoms): 8 s on 16 vCPUs (Intel Xeon).", "melt, quench and vibrations of the glass with PET-MAD, 6 runs (126 atoms): 1,269 to 2,663 s each on 4 vCPUs (AMD EPYC, Intel Xeon).", "r²SCAN relaxation of the glass in the DFT code, 6 runs (126 atoms): 90 to 244 s each on 16 vCPUs (AMD EPYC, Intel Xeon).", "levels of the glass in the DFT code, once with HSE06 and twice with dielectric-dependent PBE0, 6 runs (126 atoms): 185 to 324 s each on 16 vCPUs (AMD EPYC).", "melt and quench of the insulator on the channel with PET-MAD, 10 runs (297 atoms): 968 to 2,097 s each on 16 vCPUs (AMD EPYC, Intel Xeon).", "r²SCAN relaxation of the stack in the DFT code, 10 runs (393 atoms): 152 to 564 s each on 16 vCPUs (AMD EPYC, Intel Xeon)."]}